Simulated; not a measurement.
{"formula": "Rb3AsO4", "space_group": "Pnma", "property": "band gap", "method": {"name": "HSE06, without phonons or spin–orbit coupling, but for the values that name the coupling", "program": "dft"}, "notes": ["Coordinates of k are in the reciprocal axes of the conventional cell."], "caution": "The crystal's structure or ground state is in some doubt; see the notes after the results.", "values": {"band_gap_eV": 5.22, "gap_type": "direct", "valence_top_at": "Γ", "conduction_bottom_at": "Γ", "least_direct_gap_eV": 5.22, "band_gap_with_spin_orbit_eV": 5.22}, "structure": {"cell": {"a": 11.938, "b": 8.595, "c": 6.365}, "sites": [["Rb", "4c", 0.0701, 0.25, 0.138], ["Rb", "8d", 0.1446, 0.007, 0.696], ["As", "4c", 0.3859, 0.25, 0.7805], ["O", "4c", 0.266, 0.25, 0.925], ["O", "4c", 0.4962, 0.25, 0.9506], ["O", "8d", 0.1092, 0.5874, 0.1294]], "relaxed_in": "r²SCAN", "starting_structure": "a calculated one from the Materials Cloud three-dimensional crystals database, as copied in the data set Massive Atomic Diversity"}, "ground_state": {"method": "r²SCAN", "program": "dft", "energy_above_hull_meV_per_atom": 0, "band_gap_eV": 4.17, "magnetic_order": "none"}, "notes_on_the_results": {"notes": ["The valence bands are as high at a point near k = (0, 0, 0.3), to within 0.01 eV.", "Spin–orbit coupling doesn't change the gap in r²SCAN on this structure, and so is taken not to change HSE06's.", "The remaining notes are on the crystal's structure and ground state.", "Only estimates put some other structures of this formula higher, so one may still be lower. They rest partly on a stored DFT result in the DFT code's r²SCAN+rVV10, shifted by a fit to the scale of the DFT code's r²SCAN, and partly on a structure that a learned potential relaxed, and DFT didn't."], "on_the_method": {"known_error": "In our tests on crystals other than halides to which it gave 4 to 6 eV, HSE06 missed 14 measured band gaps by 0.4 eV on average, nearly always too narrow, and 28 edges of absorption by as much, either way."}}, "run_times": {"this_property": ["HSE06 single point with band energies (32 atoms, 12 k-points, bands at 7 k-points): 48 s on 32 vCPUs (AMD EPYC).", "r²SCAN+SOC single point with band energies (32 atoms, 18 k-points, with a search for the band edges over many further k-points): 39 s on 16 vCPUs (AMD EPYC).", "Together these used 36 vCPU-minutes.", "Of these, the runs added for a study of the band edges with spin–orbit coupling (methods run: r²SCAN+SOC) used 10 vCPU-minutes.", "A calculation may also rest on runs that weren't added for it."]}}